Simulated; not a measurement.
{"material": "amorphous Hf₀.₆La₀.₄O₁.₅₄N₀.₁₇ on 4H-SiC", "family": "amorphous insulators on GaN and silicon carbide", "design": {"channel": "4H-SiC", "host": "Hf", "guest": "La", "share": 0.4, "nitrogen": 0.1}, "what": "one periodic stack of amorphous Hf₀.₆La₀.₄O₁.₅₄N₀.₁₇ and 4H-SiC(0001), with two interfaces", "formula": "Hf20La13C120H24N7O61Si120", "method": "Quenched from the melt with the learned potential PET-MAD, and partly relaxed in r²SCAN with the channel's inner planes held. The barriers use this stack's line-up, HSE06 edges for the channel, and dielectric-dependent PBE0 edges for the vibrating glass. The channel is two mirrored halves, whose backs are capped with hydrogen and face each other across a gap.", "check_against_measurements": {"summary": "Barriers for holes were compared with 18 photoemission values from three groups, mostly of simple oxides on GaN. A change of insulator within one group's values was 0.63 eV off, against 1.03 eV for predicting no change, but among the metal oxides alone it was hardly better than predicting no change. Barriers for electrons failed the same check (1.6 eV off, no better than no change), and oxynitrides, the interface's own dipole and the other properties are unchecked.", "properties": {"barrier for holes": {"bar": "missed, with an error in a change of 0.63 eV, where 0.5 was allowed and predicting no change gives 1.03", "least_change_taken_as_resolved": "0.65 eV"}}, "failed": {"barrier for electrons": "an error in a change of 1.63 eV, against a bar of 0.50 and 1.60 for predicting no change"}}, "known_limit": "Against 12 measured cases on GaN and SiC, ten of this method's conduction edges were within about 0.8 eV, as often high as low. MgO's was about 3 eV too low, and that of an oxide of Al and Ti 1.5 eV too high. So a change in the barrier for electrons between insulators was no better than predicting none.", "caveats": ["By our own rule, a cell is partly crystallised if its cations' strongest Bragg peak is over half a perfect crystal's. Glassy ones have 0.15 to 0.4 of it, and some lie between.", "The hybrid's gaps of these glasses can miss those of real films by about 2 eV either way. Silica's is 9.9 eV against a measured 8.9 (Afanas'ev and Stesmans, 2000), and MgO's barriers on GaN are 2.3 eV for holes and 0.1 for electrons, against a measured 1.2 and 2.8 (Supardan and colleagues, 2019)."], "against_photoemission": "This very pair wasn't compared. In the check's HfO₂ on 4H-SiC, the insulator's conduction edge over the channel's valence edge is 0.23 eV above one group's measured value, and the barrier for holes is 0.57 eV above one group's measured value. Nitrogen moves the valence edge, and this design may miss by another amount.", "quench_ps": 13.8, "partly_crystallised": false, "strongest_bragg_peak_of_the_cations": 0.372, "barriers_ev": {"electrons": 0.466, "holes": 1.237}, "r2scan_gap_at_one_k_point_ev": 2.708, "largest_force_left_ev_angstrom": 0.106, "structure_from_learned_potential": {"lattice_angstrom": [[9.228, 5.328, 0.0], [-9.228, 5.328, 0.0], [0.0, 0.0, 44.456]], "sites_fractional": [["Si", 0.0054, 0.5103, 0.6175], ["Si", 0.1606, 0.8392, 0.616], ["Si", 0.9965, 0.0037, 0.6146], ["Si", 0.1652, 0.3365, 0.6156], ["Si", 0.3331, 0.6715, 0.6154], ["Si", 0.33, 0.166, 0.6171], ["Si", 0.5002, 0.5048, 0.6164], ["Si", 0.6659, 0.8365, 0.6156], ["Si", 0.4955, 0.0002, 0.6178], ["Si", 0.6649, 0.3359, 0.619], ["Si", 0.8311, 0.6684, 0.6176], ["Si", 0.8336, 0.1722, 0.6171], ["C", 0.1678, 0.6735, 0.6019], ["C", 0.3319, 0.0029, 0.6024], ["C", 0.1662, 0.1694, 0.6021], ["C", 0.3333, 0.5034, 0.6025], ["C", 0.4997, 0.8368, 0.6023], ["C", 0.4983, 0.3354, 0.6038], ["C", 0.6657, 0.6691, 0.6024], ["C", 0.8307, 0.0047, 0.6019], ["C", 0.6645, 0.1691, 0.6042], ["C", 0.8331, 0.5017, 0.6039], ["C", 0.9936, 0.8351, 0.6016], ["C", 0.9995, 0.3388, 0.6029], ["Si", 0.1668, 0.6678, 0.5597], ["Si", 0.3334, 0.0007, 0.56], ["Si", 0.167, 0.1671, 0.5596], ["Si", 0.3335, 0.5006, 0.5597], ["Si", 0.4998, 0.8341, 0.5598], ["Si", 0.4999, 0.3335, 0.5604], ["Si", 0.6666, 0.6669, 0.5598], ["Si", 0.8326, 0.0008, 0.5595], ["Si", 0.6662, 0.1673, 0.5607], ["Si", 0.8332, 0.4999, 0.5606], ["Si", 0.9985, 0.8331, 0.5596], ["Si", 0.9996, 0.3343, 0.56], ["C", 0.1667, 0.5, 0.5458], ["C", 0.3333, 0.8333, 0.5458], ["C", 0.1667, 1.0, 0.5458], ["C", 0.3333, 0.3333, 0.5458], ["C", 0.5, 0.6667, 0.5458], ["C", 0.5, 0.1667, 0.5458], ["C", 0.6667, 0.5, 0.5458], ["C", 0.8333, 0.8333, 0.5458], ["C", 0.6667, 1.0, 0.5458], ["C", 0.8333, 0.3333, 0.5458], ["C", 0.0, 0.6667, 0.5458], ["C", 0.0, 0.1667, 0.5458], ["Si", 0.1667, 0.5, 0.5032], ["Si", 0.3333, 0.8333, 0.5032], ["Si", 0.1667, 1.0, 0.5032], ["Si", 0.3333, 0.3333, 0.5032], ["Si", 0.5, 0.6667, 0.5032], ["Si", 0.5, 0.1667, 0.5032], ["Si", 0.6667, 0.5, 0.5032], ["Si", 0.8333, 0.8333, 0.5032], ["Si", 0.6667, 1.0, 0.5032], ["Si", 0.8333, 0.3333, 0.5032], ["Si", 0.0, 0.6667, 0.5032], ["Si", 0.0, 0.1667, 0.5032], ["C", 0.1667, 0.6667, 0.489], ["C", 0.3333, 0.0, 0.489], ["C", 0.1667, 0.1667, 0.489], ["C", 0.3333, 0.5, 0.489], ["C", 0.5, 0.8333, 0.489], ["C", 0.5, 0.3333, 0.489], ["C", 0.6667, 0.6667, 0.489], ["C", 0.8333, 0.0, 0.489], ["C", 0.6667, 0.1667, 0.489], ["C", 0.8333, 0.5, 0.489], ["C", 0.0, 0.8333, 0.489], ["C", 0.0, 0.3333, 0.489], ["Si", 0.1667, 0.6667, 0.4465], ["Si", 0.3333, 0.0, 0.4465], ["Si", 0.1667, 0.1667, 0.4465], ["Si", 0.3333, 0.5, 0.4465], ["Si", 0.5, 0.8333, 0.4465], ["Si", 0.5, 0.3333, 0.4465], ["Si", 0.6667, 0.6667, 0.4465], ["Si", 0.8333, 0.0, 0.4465], ["Si", 0.6667, 0.1667, 0.4465], ["Si", 0.8333, 0.5, 0.4465], ["Si", 0.0, 0.8333, 0.4465], ["Si", 0.0, 0.3333, 0.4465], ["C", 1.0, 0.5, 0.4325], ["C", 0.1667, 0.8333, 0.4325], ["C", 0.0, 0.0, 0.4325], ["C", 0.1667, 0.3333, 0.4325], ["C", 0.3333, 0.6667, 0.4325], ["C", 0.3333, 0.1667, 0.4325], ["C", 0.5, 0.5, 0.4325], ["C", 0.6667, 0.8333, 0.4325], ["C", 0.5, 1.0, 0.4325], ["C", 0.6667, 0.3333, 0.4325], ["C", 0.8333, 0.6667, 0.4325], ["C", 0.8333, 0.1667, 0.4325], ["Si", 1.0, 0.5, 0.3899], ["Si", 0.1667, 0.8333, 0.3899], ["Si", 0.0, 0.0, 0.3899], ["Si", 0.1667, 0.3333, 0.3899], ["Si", 0.3333, 0.6667, 0.3899], ["Si", 0.3333, 0.1667, 0.3899], ["Si", 0.5, 0.5, 0.3899], ["Si", 0.6667, 0.8333, 0.3899], ["Si", 0.5, 1.0, 0.3899], ["Si", 0.6667, 0.3333, 0.3899], ["Si", 0.8333, 0.6667, 0.3899], ["Si", 0.8333, 0.1667, 0.3899], ["C", 0.1667, 0.6667, 0.3757], ["C", 0.3333, 0.0, 0.3757], ["C", 0.1667, 0.1667, 0.3757], ["C", 0.3333, 0.5, 0.3757], ["C", 0.5, 0.8333, 0.3757], ["C", 0.5, 0.3333, 0.3757], ["C", 0.6667, 0.6667, 0.3757], ["C", 0.8333, 0.0, 0.3757], ["C", 0.6667, 0.1667, 0.3757], ["C", 0.8333, 0.5, 0.3757], ["C", 0.0, 0.8333, 0.3757], ["C", 0.0, 0.3333, 0.3757], ["H", 0.1667, 0.6667, 0.3516], ["H", 0.3333, 0.0, 0.3516], ["H", 0.1667, 0.1667, 0.3516], ["H", 0.3333, 0.5, 0.3516], ["H", 0.5, 0.8333, 0.3516], ["H", 0.5, 0.3333, 0.3516], ["H", 0.6667, 0.6667, 0.3516], ["H", 0.8333, 0.0, 0.3516], ["H", 0.6667, 0.1667, 0.3516], ["H", 0.8333, 0.5, 0.3516], ["H", 0.0, 0.8333, 0.3516], ["H", 0.0, 0.3333, 0.3516], ["Si", 0.0037, 0.4985, 0.0014], ["Si", 0.1661, 0.8356, 0.0], ["Si", 0.999, 0.9984, 0.9997], ["Si", 0.1696, 0.333, 0.9998], ["Si", 0.337, 0.6663, 0.0002], ["Si", 0.3315, 0.1632, 0.0007], ["Si", 0.5036, 0.5009, 0.0009], ["Si", 0.6688, 0.834, 0.0001], ["Si", 0.4999, 0.998, 0.9974], ["Si", 0.6691, 0.3311, 0.0014], ["Si", 0.8353, 0.6667, 0.0014], ["Si", 0.8378, 0.1669, 0.9982], ["C", 0.1693, 0.6677, 0.0136], ["C", 0.3356, 0.9996, 0.0139], ["C", 0.1669, 0.166, 0.0139], ["C", 0.3357, 0.4989, 0.0141], ["C", 0.5017, 0.8341, 0.0135], ["C", 0.5011, 0.3322, 0.0139], ["C", 0.6683, 0.6668, 0.0146], ["C", 0.8339, 0.0008, 0.0138], ["C", 0.6685, 0.1637, 0.0128], ["C", 0.8358, 0.4991, 0.0145], ["C", 0.9997, 0.8331, 0.0147], ["C", 0.0027, 0.3318, 0.0141], ["Si", 0.1673, 0.6671, 0.0565], ["Si", 0.334, 0.9999, 0.0564], ["Si", 0.1665, 0.1665, 0.0566], ["Si", 0.3336, 0.4997, 0.0568], ["Si", 0.5003, 0.834, 0.0563], ["Si", 0.4999, 0.333, 0.0567], ["Si", 0.6669, 0.667, 0.0569], ["Si", 0.8333, 0.0005, 0.0564], ["Si", 0.6668, 0.1654, 0.0561], ["Si", 0.8339, 0.4999, 0.057], ["Si", 0.9999, 0.8336, 0.0569], ["Si", 0.0003, 0.3325, 0.0566], ["C", 0.1667, 0.5, 0.0707], ["C", 0.3333, 0.8333, 0.0707], ["C", 0.1667, 1.0, 0.0707], ["C", 0.3333, 0.3333, 0.0707], ["C", 0.5, 0.6667, 0.0707], ["C", 0.5, 0.1667, 0.0707], ["C", 0.6667, 0.5, 0.0707], ["C", 0.8333, 0.8333, 0.0707], ["C", 0.6667, 1.0, 0.0707], ["C", 0.8333, 0.3333, 0.0707], ["C", 0.0, 0.6667, 0.0707], ["C", 0.0, 0.1667, 0.0707], ["Si", 0.1667, 0.5, 0.1133], ["Si", 0.3333, 0.8333, 0.1133], ["Si", 0.1667, 1.0, 0.1133], ["Si", 0.3333, 0.3333, 0.1133], ["Si", 0.5, 0.6667, 0.1133], ["Si", 0.5, 0.1667, 0.1133], ["Si", 0.6667, 0.5, 0.1133], ["Si", 0.8333, 0.8333, 0.1133], ["Si", 0.6667, 1.0, 0.1133], ["Si", 0.8333, 0.3333, 0.1133], ["Si", 0.0, 0.6667, 0.1133], ["Si", 0.0, 0.1667, 0.1133], ["C", 0.1667, 0.6667, 0.1275], ["C", 0.3333, 0.0, 0.1275], ["C", 0.1667, 0.1667, 0.1275], ["C", 0.3333, 0.5, 0.1275], ["C", 0.5, 0.8333, 0.1275], ["C", 0.5, 0.3333, 0.1275], ["C", 0.6667, 0.6667, 0.1275], ["C", 0.8333, 0.0, 0.1275], ["C", 0.6667, 0.1667, 0.1275], ["C", 0.8333, 0.5, 0.1275], ["C", 0.0, 0.8333, 0.1275], ["C", 0.0, 0.3333, 0.1275], ["Si", 0.1667, 0.6667, 0.1699], ["Si", 0.3333, 0.0, 0.1699], ["Si", 0.1667, 0.1667, 0.1699], ["Si", 0.3333, 0.5, 0.1699], ["Si", 0.5, 0.8333, 0.1699], ["Si", 0.5, 0.3333, 0.1699], ["Si", 0.6667, 0.6667, 0.1699], ["Si", 0.8333, 0.0, 0.1699], ["Si", 0.6667, 0.1667, 0.1699], ["Si", 0.8333, 0.5, 0.1699], ["Si", 0.0, 0.8333, 0.1699], ["Si", 0.0, 0.3333, 0.1699], ["C", 1.0, 0.5, 0.184], ["C", 0.1667, 0.8333, 0.184], ["C", 0.0, 0.0, 0.184], ["C", 0.1667, 0.3333, 0.184], ["C", 0.3333, 0.6667, 0.184], ["C", 0.3333, 0.1667, 0.184], ["C", 0.5, 0.5, 0.184], ["C", 0.6667, 0.8333, 0.184], ["C", 0.5, 1.0, 0.184], ["C", 0.6667, 0.3333, 0.184], ["C", 0.8333, 0.6667, 0.184], ["C", 0.8333, 0.1667, 0.184], ["Si", 1.0, 0.5, 0.2265], ["Si", 0.1667, 0.8333, 0.2265], ["Si", 0.0, 0.0, 0.2265], ["Si", 0.1667, 0.3333, 0.2265], ["Si", 0.3333, 0.6667, 0.2265], ["Si", 0.3333, 0.1667, 0.2265], ["Si", 0.5, 0.5, 0.2265], ["Si", 0.6667, 0.8333, 0.2265], ["Si", 0.5, 1.0, 0.2265], ["Si", 0.6667, 0.3333, 0.2265], ["Si", 0.8333, 0.6667, 0.2265], ["Si", 0.8333, 0.1667, 0.2265], ["C", 0.1667, 0.6667, 0.2407], ["C", 0.3333, 0.0, 0.2407], ["C", 0.1667, 0.1667, 0.2407], ["C", 0.3333, 0.5, 0.2407], ["C", 0.5, 0.8333, 0.2407], ["C", 0.5, 0.3333, 0.2407], ["C", 0.6667, 0.6667, 0.2407], ["C", 0.8333, 0.0, 0.2407], ["C", 0.6667, 0.1667, 0.2407], ["C", 0.8333, 0.5, 0.2407], ["C", 0.0, 0.8333, 0.2407], ["C", 0.0, 0.3333, 0.2407], ["H", 0.1667, 0.6667, 0.2648], ["H", 0.3333, 0.0, 0.2648], ["H", 0.1667, 0.1667, 0.2648], ["H", 0.3333, 0.5, 0.2648], ["H", 0.5, 0.8333, 0.2648], ["H", 0.5, 0.3333, 0.2648], ["H", 0.6667, 0.6667, 0.2648], ["H", 0.8333, 0.0, 0.2648], ["H", 0.6667, 0.1667, 0.2648], ["H", 0.8333, 0.5, 0.2648], ["H", 0.0, 0.8333, 0.2648], ["H", 0.0, 0.3333, 0.2648], ["La", 0.9769, 0.2424, 0.7732], ["O", 0.1629, 0.8455, 0.9639], ["Hf", 0.017, 0.3345, 0.932], ["N", 0.5308, 0.6667, 0.9047], ["O", 0.032, 0.532, 0.6542], ["O", 0.2977, 0.6746, 0.8038], ["Hf", 0.475, 0.1604, 0.7856], ["O", 0.395, 0.7949, 0.706], ["O", 0.607, 0.8093, 0.8327], ["N", 0.3305, 0.5003, 0.7077], ["O", 0.1915, 0.9365, 0.8921], ["O", 0.3382, 0.6772, 0.653], ["O", 0.6723, 0.8267, 0.9634], ["O", 0.9997, 0.489, 0.9639], ["O", 0.1768, 0.1774, 0.7041], ["Hf", 0.3229, 0.3389, 0.6809], ["O", 0.921, 0.6401, 0.8173], ["O", 0.0088, 0.6486, 0.9133], ["O", 0.2528, 0.9341, 0.7067], ["O", 0.3191, 0.1622, 0.6548], ["La", 0.3668, 0.7969, 0.7579], ["O", 0.5088, 0.5042, 0.9631], ["O", 0.5321, 0.6573, 0.7652], ["O", 0.998, 0.9988, 0.9636], ["O", 0.4993, 0.0617, 0.7508], ["La", 0.3603, 0.6617, 0.8534], ["O", 0.978, 0.4658, 0.7729], ["Hf", 0.7001, 0.7058, 0.9335], ["O", 0.3512, 0.1966, 0.8441], ["O", 0.2496, 0.3636, 0.7685], ["Hf", 0.3091, 0.3055, 0.8079], ["O", 0.3559, 0.3422, 0.914], ["O", 0.6554, 0.3383, 0.6564], ["O", 0.6259, 0.6338, 0.7095], ["O", 0.8273, 0.6547, 0.9641], ["N", 0.0873, 0.4922, 0.8479], ["Hf", 0.6823, 0.0285, 0.8225], ["La", 0.6444, 0.0773, 0.9159], ["La", 0.501, 0.111, 0.6973], ["O", 0.8047, 0.4827, 0.7157], ["O", 0.026, 0.2188, 0.8976], ["La", 0.0617, 0.8989, 0.7997], ["O", 0.8146, 0.6535, 0.6542], ["O", 0.5012, 0.512, 0.6545], ["O", 0.6674, 0.8381, 0.6529], ["O", 0.2688, 0.1053, 0.7868], ["O", 0.856, 0.8442, 0.906], ["O", 0.0978, 0.2296, 0.822], ["Hf", 0.4957, 0.2925, 0.9366], ["O", 0.0985, 0.6204, 0.7143], ["O", 0.8439, 0.1748, 0.6546], ["La", 0.5198, 0.4068, 0.8717], ["O", 0.489, 0.3465, 0.7081], ["O", 0.6537, 0.9, 0.7063], ["Hf", 0.8323, 0.0115, 0.6817], ["O", 0.1919, 0.8392, 0.8361], ["La", 0.9795, 0.7253, 0.8682], ["Hf", 0.4993, 0.7024, 0.6858], ["O", 0.6736, 0.4982, 0.9174], ["Hf", 0.6875, 0.5096, 0.6848], ["La", 0.6703, 0.6089, 0.8051], ["Hf", 0.365, 0.5246, 0.9322], ["La", 0.2583, 0.7825, 0.9273], ["Hf", 0.7491, 0.8399, 0.8666], ["O", 0.8978, 0.163, 0.7168], ["Hf", 0.1216, 0.9872, 0.6839], ["O", 0.3431, 0.6599, 0.9634], ["N", 0.1433, 0.8477, 0.6534], ["Hf", 0.4379, 0.4675, 0.7434], ["O", 0.8539, 0.1792, 0.961], ["O", 0.7786, 0.0095, 0.784], ["O", 0.418, 0.4843, 0.8337], ["O", 0.864, 0.7177, 0.7637], ["O", 0.1688, 0.3408, 0.6526], ["N", 0.5092, 0.0573, 0.8212], ["O", 0.7658, 0.0485, 0.866], ["La", 0.1219, 0.0691, 0.9219], ["O", 0.8486, 0.2358, 0.8198], ["La", 0.7579, 0.8461, 0.7448], ["Hf", 0.8499, 0.503, 0.9363], ["O", 0.9235, 0.9011, 0.8427], ["Hf", 0.3624, 0.0183, 0.8611], ["La", 0.0305, 0.3807, 0.691], ["Hf", 0.9569, 0.6064, 0.746], ["O", 0.4982, 0.9945, 0.9604], ["O", 0.8445, 0.3359, 0.9128], ["O", 0.6711, 0.3328, 0.9638], ["O", 0.1737, 0.3414, 0.9621], ["O", 0.4842, 0.992, 0.6544], ["O", 0.1373, 0.7583, 0.7711], ["Hf", 0.2177, 0.7483, 0.68], ["O", 0.7148, 0.6331, 0.8576], ["O", 0.9271, 0.9092, 0.7048], ["N", 0.4994, 0.1802, 0.9008], ["O", 0.9894, 0.0135, 0.6515], ["Hf", 0.0856, 0.5996, 0.8098], ["O", 0.3303, 0.1639, 0.9634], ["Hf", 0.9924, 0.2773, 0.853], ["N", 0.5173, 0.3748, 0.7839], ["O", 0.1925, 0.5173, 0.9134], ["O", 0.4302, 0.8914, 0.8835]]}, "structure_after_r2scan": {"lattice_angstrom": [[9.228, 5.328, 0.0], [-9.228, 5.328, 0.0], [0.0, 0.0, 44.456]], "sites_fractional": [["Si", 0.0053, 0.5073, 0.6175], ["Si", 0.1607, 0.8365, 0.6159], ["Si", 0.9966, 0.0014, 0.6145], ["Si", 0.1654, 0.3342, 0.6154], ["Si", 0.3334, 0.6689, 0.6152], ["Si", 0.33, 0.1636, 0.6167], ["Si", 0.5002, 0.5026, 0.6161], ["Si", 0.666, 0.8341, 0.6154], ["Si", 0.4959, 0.9982, 0.6175], ["Si", 0.6646, 0.3332, 0.6185], ["Si", 0.8308, 0.6658, 0.6172], ["Si", 0.8337, 0.1697, 0.6171], ["C", 0.1678, 0.6709, 0.602], ["C", 0.3321, 0.0007, 0.6022], ["C", 0.1661, 0.1674, 0.6019], ["C", 0.3331, 0.5012, 0.6022], ["C", 0.4999, 0.8347, 0.6021], ["C", 0.4983, 0.3335, 0.6035], ["C", 0.6658, 0.6672, 0.6022], ["C", 0.8309, 0.0026, 0.6019], ["C", 0.665, 0.1672, 0.604], ["C", 0.8333, 0.4995, 0.6037], ["C", 0.9938, 0.833, 0.6016], ["C", 0.9995, 0.3364, 0.6029], ["Si", 0.1668, 0.6675, 0.5598], ["Si", 0.3333, 0.0002, 0.56], ["Si", 0.1669, 0.1667, 0.5596], ["Si", 0.3335, 0.5003, 0.5597], ["Si", 0.4999, 0.8338, 0.5598], ["Si", 0.4998, 0.3331, 0.5604], ["Si", 0.6666, 0.6666, 0.5598], ["Si", 0.8325, 0.0004, 0.5596], ["Si", 0.6663, 0.1669, 0.5606], ["Si", 0.8333, 0.4996, 0.5606], ["Si", 0.9984, 0.8327, 0.5596], ["Si", 0.9995, 0.3339, 0.5601], ["C", 0.1667, 0.5, 0.5458], ["C", 0.3333, 0.8333, 0.5458], ["C", 0.1667, 1.0, 0.5458], ["C", 0.3333, 0.3333, 0.5458], ["C", 0.5, 0.6667, 0.5458], ["C", 0.5, 0.1667, 0.5458], ["C", 0.6667, 0.5, 0.5458], ["C", 0.8333, 0.8333, 0.5458], ["C", 0.6667, 1.0, 0.5458], ["C", 0.8333, 0.3333, 0.5458], ["C", 0.0, 0.6667, 0.5458], ["C", 0.0, 0.1667, 0.5458], ["Si", 0.1667, 0.5, 0.5032], ["Si", 0.3333, 0.8333, 0.5032], ["Si", 0.1667, 1.0, 0.5032], ["Si", 0.3333, 0.3333, 0.5032], ["Si", 0.5, 0.6667, 0.5032], ["Si", 0.5, 0.1667, 0.5032], ["Si", 0.6667, 0.5, 0.5032], ["Si", 0.8333, 0.8333, 0.5032], ["Si", 0.6667, 1.0, 0.5032], ["Si", 0.8333, 0.3333, 0.5032], ["Si", 0.0, 0.6667, 0.5032], ["Si", 0.0, 0.1667, 0.5032], ["C", 0.1667, 0.6667, 0.489], ["C", 0.3333, 0.0, 0.489], ["C", 0.1667, 0.1667, 0.489], ["C", 0.3333, 0.5, 0.489], ["C", 0.5, 0.8333, 0.489], ["C", 0.5, 0.3333, 0.489], ["C", 0.6667, 0.6667, 0.489], ["C", 0.8333, 0.0, 0.489], ["C", 0.6667, 0.1667, 0.489], ["C", 0.8333, 0.5, 0.489], ["C", 0.0, 0.8333, 0.489], ["C", 0.0, 0.3333, 0.489], ["Si", 0.1667, 0.6667, 0.4465], ["Si", 0.3333, 0.0, 0.4465], ["Si", 0.1667, 0.1667, 0.4465], ["Si", 0.3333, 0.5, 0.4465], ["Si", 0.5, 0.8333, 0.4465], ["Si", 0.5, 0.3333, 0.4465], ["Si", 0.6667, 0.6667, 0.4465], ["Si", 0.8333, 0.0, 0.4465], ["Si", 0.6667, 0.1667, 0.4465], ["Si", 0.8333, 0.5, 0.4465], ["Si", 0.0, 0.8333, 0.4465], ["Si", 0.0, 0.3333, 0.4465], ["C", 1.0, 0.5, 0.4325], ["C", 0.1667, 0.8333, 0.4325], ["C", 0.0, 0.0, 0.4325], ["C", 0.1667, 0.3333, 0.4325], ["C", 0.3333, 0.6667, 0.4325], ["C", 0.3333, 0.1667, 0.4325], ["C", 0.5, 0.5, 0.4325], ["C", 0.6667, 0.8333, 0.4325], ["C", 0.5, 1.0, 0.4325], ["C", 0.6667, 0.3333, 0.4325], ["C", 0.8333, 0.6667, 0.4325], ["C", 0.8333, 0.1667, 0.4325], ["Si", 1.0, 0.5, 0.3899], ["Si", 0.1667, 0.8333, 0.3899], ["Si", 0.0, 0.0, 0.3899], ["Si", 0.1667, 0.3333, 0.3899], ["Si", 0.3333, 0.6667, 0.3899], ["Si", 0.3333, 0.1667, 0.3899], ["Si", 0.5, 0.5, 0.3899], ["Si", 0.6667, 0.8333, 0.3899], ["Si", 0.5, 1.0, 0.3899], ["Si", 0.6667, 0.3333, 0.3899], ["Si", 0.8333, 0.6667, 0.3899], ["Si", 0.8333, 0.1667, 0.3899], ["C", 0.1667, 0.6667, 0.3757], ["C", 0.3333, 0.0, 0.3757], ["C", 0.1667, 0.1667, 0.3757], ["C", 0.3333, 0.5, 0.3757], ["C", 0.5, 0.8333, 0.3757], ["C", 0.5, 0.3333, 0.3757], ["C", 0.6667, 0.6667, 0.3757], ["C", 0.8333, 0.0, 0.3757], ["C", 0.6667, 0.1667, 0.3757], ["C", 0.8333, 0.5, 0.3757], ["C", 0.0, 0.8333, 0.3757], ["C", 0.0, 0.3333, 0.3757], ["H", 0.1667, 0.6667, 0.3516], ["H", 0.3333, 0.0, 0.3516], ["H", 0.1667, 0.1667, 0.3516], ["H", 0.3333, 0.5, 0.3516], ["H", 0.5, 0.8333, 0.3516], ["H", 0.5, 0.3333, 0.3516], ["H", 0.6667, 0.6667, 0.3516], ["H", 0.8333, 0.0, 0.3516], ["H", 0.6667, 0.1667, 0.3516], ["H", 0.8333, 0.5, 0.3516], ["H", 0.0, 0.8333, 0.3516], ["H", 0.0, 0.3333, 0.3516], ["Si", 0.0033, 0.4975, 0.0012], ["Si", 0.1658, 0.8351, 1.0], ["Si", 0.9981, 0.9974, 0.9998], ["Si", 0.1687, 0.3319, 0.9998], ["Si", 0.3367, 0.6655, 0.0001], ["Si", 0.3304, 0.162, 0.0007], ["Si", 0.5028, 0.5, 0.0009], ["Si", 0.6681, 0.833, 0.9999], ["Si", 0.4994, 0.997, 0.9977], ["Si", 0.6682, 0.3296, 0.0014], ["Si", 0.8347, 0.6654, 0.0013], ["Si", 0.8368, 0.1657, 0.9982], ["C", 0.1689, 0.6669, 0.0135], ["C", 0.335, 0.9988, 0.014], ["C", 0.1662, 0.1651, 0.014], ["C", 0.3349, 0.4981, 0.0141], ["C", 0.5013, 0.833, 0.0135], ["C", 0.5004, 0.3312, 0.0139], ["C", 0.668, 0.6661, 0.0145], ["C", 0.8331, 0.9997, 0.0138], ["C", 0.668, 0.163, 0.013], ["C", 0.8352, 0.4979, 0.0144], ["C", 0.9993, 0.832, 0.0146], ["C", 0.0021, 0.331, 0.0141], ["Si", 0.1672, 0.667, 0.0564], ["Si", 0.3339, 0.9997, 0.0564], ["Si", 0.1663, 0.1664, 0.0565], ["Si", 0.3334, 0.4995, 0.0566], ["Si", 0.5003, 0.8338, 0.0562], ["Si", 0.4998, 0.3328, 0.0567], ["Si", 0.6668, 0.6669, 0.0568], ["Si", 0.8331, 0.0002, 0.0563], ["Si", 0.6667, 0.1652, 0.056], ["Si", 0.8338, 0.4997, 0.0569], ["Si", 0.9998, 0.8333, 0.0567], ["Si", 0.0002, 0.3323, 0.0565], ["C", 0.1667, 0.5, 0.0707], ["C", 0.3333, 0.8333, 0.0707], ["C", 0.1667, 1.0, 0.0707], ["C", 0.3333, 0.3333, 0.0707], ["C", 0.5, 0.6667, 0.0707], ["C", 0.5, 0.1667, 0.0707], ["C", 0.6667, 0.5, 0.0707], ["C", 0.8333, 0.8333, 0.0707], ["C", 0.6667, 1.0, 0.0707], ["C", 0.8333, 0.3333, 0.0707], ["C", 0.0, 0.6667, 0.0707], ["C", 0.0, 0.1667, 0.0707], ["Si", 0.1667, 0.5, 0.1133], ["Si", 0.3333, 0.8333, 0.1133], ["Si", 0.1667, 1.0, 0.1133], ["Si", 0.3333, 0.3333, 0.1133], ["Si", 0.5, 0.6667, 0.1133], ["Si", 0.5, 0.1667, 0.1133], ["Si", 0.6667, 0.5, 0.1133], ["Si", 0.8333, 0.8333, 0.1133], ["Si", 0.6667, 1.0, 0.1133], ["Si", 0.8333, 0.3333, 0.1133], ["Si", 0.0, 0.6667, 0.1133], ["Si", 0.0, 0.1667, 0.1133], ["C", 0.1667, 0.6667, 0.1275], ["C", 0.3333, 0.0, 0.1275], ["C", 0.1667, 0.1667, 0.1275], ["C", 0.3333, 0.5, 0.1275], ["C", 0.5, 0.8333, 0.1275], ["C", 0.5, 0.3333, 0.1275], ["C", 0.6667, 0.6667, 0.1275], ["C", 0.8333, 0.0, 0.1275], ["C", 0.6667, 0.1667, 0.1275], ["C", 0.8333, 0.5, 0.1275], ["C", 0.0, 0.8333, 0.1275], ["C", 0.0, 0.3333, 0.1275], ["Si", 0.1667, 0.6667, 0.1699], ["Si", 0.3333, 0.0, 0.1699], ["Si", 0.1667, 0.1667, 0.1699], ["Si", 0.3333, 0.5, 0.1699], ["Si", 0.5, 0.8333, 0.1699], ["Si", 0.5, 0.3333, 0.1699], ["Si", 0.6667, 0.6667, 0.1699], ["Si", 0.8333, 0.0, 0.1699], ["Si", 0.6667, 0.1667, 0.1699], ["Si", 0.8333, 0.5, 0.1699], ["Si", 0.0, 0.8333, 0.1699], ["Si", 0.0, 0.3333, 0.1699], ["C", 1.0, 0.5, 0.184], ["C", 0.1667, 0.8333, 0.184], ["C", 0.0, 0.0, 0.184], ["C", 0.1667, 0.3333, 0.184], ["C", 0.3333, 0.6667, 0.184], ["C", 0.3333, 0.1667, 0.184], ["C", 0.5, 0.5, 0.184], ["C", 0.6667, 0.8333, 0.184], ["C", 0.5, 1.0, 0.184], ["C", 0.6667, 0.3333, 0.184], ["C", 0.8333, 0.6667, 0.184], ["C", 0.8333, 0.1667, 0.184], ["Si", 1.0, 0.5, 0.2265], ["Si", 0.1667, 0.8333, 0.2265], ["Si", 0.0, 0.0, 0.2265], ["Si", 0.1667, 0.3333, 0.2265], ["Si", 0.3333, 0.6667, 0.2265], ["Si", 0.3333, 0.1667, 0.2265], ["Si", 0.5, 0.5, 0.2265], ["Si", 0.6667, 0.8333, 0.2265], ["Si", 0.5, 1.0, 0.2265], ["Si", 0.6667, 0.3333, 0.2265], ["Si", 0.8333, 0.6667, 0.2265], ["Si", 0.8333, 0.1667, 0.2265], ["C", 0.1667, 0.6667, 0.2407], ["C", 0.3333, 0.0, 0.2407], ["C", 0.1667, 0.1667, 0.2407], ["C", 0.3333, 0.5, 0.2407], ["C", 0.5, 0.8333, 0.2407], ["C", 0.5, 0.3333, 0.2407], ["C", 0.6667, 0.6667, 0.2407], ["C", 0.8333, 0.0, 0.2407], ["C", 0.6667, 0.1667, 0.2407], ["C", 0.8333, 0.5, 0.2407], ["C", 0.0, 0.8333, 0.2407], ["C", 0.0, 0.3333, 0.2407], ["H", 0.1667, 0.6667, 0.2648], ["H", 0.3333, 0.0, 0.2648], ["H", 0.1667, 0.1667, 0.2648], ["H", 0.3333, 0.5, 0.2648], ["H", 0.5, 0.8333, 0.2648], ["H", 0.5, 0.3333, 0.2648], ["H", 0.6667, 0.6667, 0.2648], ["H", 0.8333, 0.0, 0.2648], ["H", 0.6667, 0.1667, 0.2648], ["H", 0.8333, 0.5, 0.2648], ["H", 0.0, 0.8333, 0.2648], ["H", 0.0, 0.3333, 0.2648], ["La", 0.9771, 0.2315, 0.7727], ["O", 0.1627, 0.8448, 0.9638], ["Hf", 0.0166, 0.3307, 0.9317], ["N", 0.5298, 0.6598, 0.9045], ["O", 0.0333, 0.5274, 0.6542], ["O", 0.2944, 0.6632, 0.803], ["Hf", 0.4753, 0.153, 0.7863], ["O", 0.3955, 0.7886, 0.7055], ["O", 0.6074, 0.801, 0.8327], ["N", 0.3305, 0.4942, 0.7071], ["O", 0.1894, 0.9302, 0.8918], ["O", 0.3389, 0.6732, 0.6527], ["O", 0.6712, 0.8252, 0.9631], ["O", 0.999, 0.4871, 0.9639], ["O", 0.1774, 0.1723, 0.7037], ["Hf", 0.3242, 0.3328, 0.6804], ["O", 0.9197, 0.6278, 0.8173], ["O", 0.0073, 0.6434, 0.9136], ["O", 0.2552, 0.9299, 0.7063], ["O", 0.3186, 0.1582, 0.6543], ["La", 0.3623, 0.7892, 0.7571], ["O", 0.5084, 0.503, 0.9632], ["O", 0.5308, 0.648, 0.7643], ["O", 0.9948, 0.9965, 0.9637], ["O", 0.5002, 0.0565, 0.7512], ["La", 0.3596, 0.658, 0.8531], ["O", 0.9746, 0.4527, 0.7721], ["Hf", 0.6987, 0.7014, 0.9338], ["O", 0.357, 0.191, 0.8432], ["O", 0.2475, 0.3521, 0.7683], ["Hf", 0.3086, 0.2974, 0.8082], ["O", 0.3537, 0.3375, 0.9143], ["O", 0.6541, 0.3335, 0.6559], ["O", 0.6271, 0.6281, 0.7086], ["O", 0.8264, 0.6518, 0.9641], ["N", 0.0878, 0.481, 0.8474], ["Hf", 0.6833, 0.0202, 0.8223], ["La", 0.6442, 0.0734, 0.9168], ["La", 0.5023, 0.1057, 0.6971], ["O", 0.806, 0.474, 0.7147], ["O", 0.0267, 0.2128, 0.8979], ["La", 0.0611, 0.8893, 0.7999], ["O", 0.8142, 0.6498, 0.6538], ["O", 0.5009, 0.5075, 0.654], ["O", 0.6683, 0.835, 0.6527], ["O", 0.2692, 0.0952, 0.7865], ["O", 0.8547, 0.8383, 0.9062], ["O", 0.0965, 0.2171, 0.8217], ["Hf", 0.4939, 0.2882, 0.9368], ["O", 0.0999, 0.6173, 0.7146], ["O", 0.8443, 0.1711, 0.6546], ["La", 0.517, 0.4023, 0.8722], ["O", 0.4901, 0.3402, 0.7075], ["O", 0.6549, 0.895, 0.706], ["Hf", 0.8336, 0.0071, 0.6815], ["O", 0.1924, 0.83, 0.8363], ["La", 0.9784, 0.716, 0.8681], ["Hf", 0.5009, 0.6974, 0.6853], ["O", 0.6716, 0.4926, 0.9176], ["Hf", 0.6888, 0.5043, 0.6842], ["La", 0.669, 0.6019, 0.8051], ["Hf", 0.3632, 0.5206, 0.9323], ["La", 0.2562, 0.7781, 0.9277], ["Hf", 0.7505, 0.8336, 0.8667], ["O", 0.8992, 0.1591, 0.7165], ["Hf", 0.1224, 0.9818, 0.6836], ["O", 0.3424, 0.6585, 0.9633], ["N", 0.1443, 0.8425, 0.6533], ["Hf", 0.4344, 0.4571, 0.7432], ["O", 0.8517, 0.177, 0.961], ["O", 0.7812, 0.999, 0.784], ["O", 0.415, 0.4766, 0.8336], ["O", 0.8623, 0.7082, 0.7636], ["O", 0.171, 0.3367, 0.6523], ["N", 0.5091, 0.0469, 0.8215], ["O", 0.7686, 0.0426, 0.8657], ["La", 0.1213, 0.0618, 0.9228], ["O", 0.8484, 0.2282, 0.8192], ["La", 0.7565, 0.8367, 0.7441], ["Hf", 0.8483, 0.4984, 0.9366], ["O", 0.9238, 0.8924, 0.8426], ["Hf", 0.3627, 0.0118, 0.8617], ["La", 0.0353, 0.377, 0.6911], ["Hf", 0.9539, 0.5953, 0.7458], ["O", 0.497, 0.9933, 0.9607], ["O", 0.8439, 0.3325, 0.9129], ["O", 0.6693, 0.3296, 0.9639], ["O", 0.1721, 0.3392, 0.9622], ["O", 0.4855, 0.989, 0.6541], ["O", 0.1328, 0.7465, 0.771], ["Hf", 0.2179, 0.7417, 0.6796], ["O", 0.7157, 0.6259, 0.8575], ["O", 0.9275, 0.9033, 0.7044], ["N", 0.4971, 0.1753, 0.901], ["O", 0.9906, 0.0091, 0.6513], ["Hf", 0.0822, 0.5858, 0.8094], ["O", 0.328, 0.162, 0.9636], ["Hf", 0.991, 0.2658, 0.8526], ["N", 0.5164, 0.3686, 0.7837], ["O", 0.1922, 0.5144, 0.9131], ["O", 0.4306, 0.8865, 0.8841]]}, "definitions": "The barrier for holes is the channel's valence edge less the insulator's, and that for electrons is the insulator's conduction edge less the channel's. By our own rule, the glass's valence edge passes over one filled level for every 20 anions, which in oxides usually puts it 0.2 to 0.7 eV under the highest, and with nitrogen can put it further. Its conduction edge passes over up to as many empty levels that are spread over fewer than ten atoms.", "run_times": ["r²SCAN and HSE06 on the channel's crystal (8 atoms): 8 s on 16 vCPUs (Intel Xeon).", "melt, quench and vibrations of the glass with PET-MAD, 6 runs (95 atoms): 2,082 to 2,188 s each on 4 vCPUs (AMD EPYC).", "r²SCAN relaxation of the glass in the DFT code, 6 runs (95 atoms): 188 to 1,425 s each on 16 vCPUs (AMD EPYC, Intel Xeon).", "levels of the glass in the DFT code, once with HSE06 and twice with dielectric-dependent PBE0, 6 runs (95 atoms): 432 to 1,003 s each on 16 vCPUs (AMD EPYC, Intel Xeon).", "melt and quench of the insulator on the channel with PET-MAD, 10 runs (269 atoms): 1,125 to 1,647 s each on 16 vCPUs (AMD EPYC).", "r²SCAN relaxation of the stack in the DFT code, 10 runs (365 atoms): 278 to 501 s each on 16 vCPUs (Intel Xeon)."]}